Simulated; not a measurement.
{"formula": "BaCuScTeSe2", "space_group": "Cmcm", "property": "dielectric response", "method": {"name": "r²SCAN perturbation theory for the field, and r²SCAN+rVV10 finite displacements for the vibrations, at 0 K", "program": "dft"}, "notes": ["In our tests on crystals that have gaps under 1.5 eV and no Pb or Bi, the electronic permittivity was up to 40% off.", "Our six compounds of Cu had electronic permittivities 15 to 38% too high.", "The indices and the reflectance, at normal incidence, hold well below the gap and above the vibrations, and the polarisability is by Clausius and Mossotti's relation. A single permittivity is a mean over directions, and the single index and the reflectance follow from the mean electronic permittivity. The principal indices are listed lowest first, and the birefringence is their spread.", "Tensors have x along a and y in the plane of a and b, and a Born tensor is that of the atom at its site's listed position, with a row for each direction of the field.", "The listed frequencies are harmonic, at Γ and transverse, with each degenerate set given once. Stability away from Γ wasn't calculated.", "The values leave out spin–orbit coupling.", "The remaining notes are on the crystal's structure and ground state.", "r²SCAN+rVV10 puts Cu's and Ag's filled d levels too high, so such a compound's gap is typically 0.6 to 1.1 eV too narrow, and can close."], "caution": "Some of these results are doubtful; see the notes after them.", "structure": {"cell": {"a": 4.112, "b": 14.274, "c": 10.663}, "sites": [["Ba", "4c", 0, 0.2315, 0.25], ["Cu", "4c", 0, 0.5319, 0.25], ["Sc", "4a", 0, 0, 0], ["Te", "4c", 0, 0.9221, 0.25], ["Se", "8f", 0, 0.3766, 0.5576]], "relaxed_in": "r²SCAN+rVV10", "starting_structure": "a calculated one from the Open Quantum Materials Database"}, "values": {"static_permittivity": 20.2, "electronic_permittivity": 8.18, "ionic_permittivity": 12.0, "refractive_index": 2.86, "principal_refractive_indices": [2.585, 2.944, 3.03], "birefringence": 0.445, "reflectance_below_the_gap": 0.232, "electronic_polarisability_Å3_per_formula_unit": 26.3, "static_permittivity_tensor": [[23.6, 0, 0], [0, 13.1, 0], [0, 0, 23.9]], "electronic_permittivity_tensor": [[8.67, 0, 0], [0, 6.68, 0], [0, 0, 9.18]], "born_charges_e": [{"site": "Ba", "mean": 3.01, "tensor": [[2.71, 0, 0], [0, 3.89, 0], [0, 0, 2.42]]}, {"site": "Cu", "mean": 0.31, "tensor": [[0.32, 0, 0], [0, 0.26, 0], [0, 0, 0.37]]}, {"site": "Sc", "mean": 3.98, "tensor": [[4.79, 0, 0], [0, 1.97, -0.08], [0, -0.01, 5.17]]}, {"site": "Te", "mean": -2.24, "tensor": [[-1.54, 0, 0], [0, -1.82, 0], [0, 0, -3.36]]}, {"site": "Se", "mean": -2.53, "tensor": [[-3.14, 0, 0], [0, -2.15, 0.28], [0, 0.41, -2.3]]}], "infrared_active_frequencies_cm-1": [31, 61, 77, 95, 97, 104, 110, 139, 149, 163, 170, 180, 196, 216, 231, 247], "permittivity_that_each_adds": [1.69, 0.61, 0.38, 0.01, 0.93, 0.66, 0.86, 4.23, 0.04, 0.12, 0.02, 0.65, 1.52, 0.0, 0.28, 0.0], "other_optical_frequencies_cm-1": [47, 54, 60, 66, 80, 83, 99, 120, 125, 126, 137, 155, 161, 161, 164, 176, 186], "highest_polar_longitudinal_frequency_cm-1": 255}, "ground_state": {"method": "r²SCAN+rVV10", "program": "dft", "energy_above_hull_meV_per_atom": 40, "magnetic_order": "none"}, "notes_on_the_results": {"notes": ["The least direct gap is only 0.73 eV in r²SCAN+rVV10, whose gaps are usually too narrow, so the electronic permittivity and the figures that grow with it may be too large. In our tests r²SCAN's ε∞ was 7% above measurement in GaAs, but 29% in Cu₂O, whose band edge has d states.", "Of the 12.0 that the ions add to the mean permittivity, 4.23 comes from the vibration at 139 cm⁻¹ (kinetic energy 53% Sc and 42% Se), 1.69 from that at 31 cm⁻¹ (41% Ba, 28% Se, 17% Te and 10% Sc) and 1.52 from that at 196 cm⁻¹ (71% Sc and 25% Te). The polar vibrations' mean frequency, weighted by what each adds and taken over inverse squares, is 70 cm⁻¹.", "The lowest optical vibration's kinetic energy is 41% Ba, 28% Se, 17% Te and 10% Sc, and the highest one's 85% Sc.", "The structure's symmetry forbids piezoelectricity."], "on_the_method": {"known_error": "In our tests against measurements, in r²SCAN, electronic permittivities over 5, in transition metals' compounds, were typically 16% too high (12 crystals), and static ones from 20 to 40 were 16% off (20, mostly measured at room temperature)."}}, "run_times": {"this_property": ["r²SCAN+rVV10 finite-difference Γ-point phonons with their ground state (12 atoms, 144 k-points): 1.8 min on 16 vCPUs (AMD EPYC).", "r²SCAN DFPT permittivity and Born charges with their ground state (12 atoms, 144 k-points, further k-points of its own for the field's response): 88 s on 16 vCPUs (AMD EPYC).", "Together these used 52 vCPU-minutes."]}}